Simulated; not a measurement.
{"formula": "Ca2Ni4SbAs3", "space_group": "P-4m2", "property": "band gap", "method": {"name": "HSE06, without phonons or spin–orbit coupling", "program": "dft", "known_error": "In our tests HSE06 closed several narrow gaps, of up to 0.3 eV, and an optical one of 0.75 eV. A zero can also be false where the real crystal has a lower symmetry."}, "values": {"band_gap_eV": 0.0, "band_gap_with_spin_orbit_eV": null}, "structure": {"cell": {"a": 4.178, "c": 9.766}, "sites": [["Ca", "2g", 0, 0.5, 0.2349], ["Ni", "1a", 0, 0, 0], ["Ni", "1b", 0.5, 0.5, 0], ["Ni", "2g", 0, 0.5, 0.6359], ["Sb", "1c", 0.5, 0.5, 0.5], ["As", "1d", 0, 0, 0.5], ["As", "2g", 0, 0.5, 0.8749]], "relaxed_in": "r²SCAN", "starting_structure": "a calculated one from the Alexandria database"}, "ground_state": {"method": "r²SCAN", "program": "dft", "energy_above_hull_meV_per_atom": 52, "band_gap_eV": 0.0, "band_gap_with_spin_orbit_eV": 0.0, "magnetic_order": "none"}, "notes_on_the_results": {"notes": ["HSE06 with spin–orbit coupling wasn't run, since so plain a metal would have no gap with it either."]}, "run_times": {"this_property": ["HSE06 single point with band energies (10 atoms, 147 k-points, bands at 6 k-points): 46 s on 16 vCPUs (AMD EPYC)."]}}